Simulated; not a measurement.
{"material": "amorphous Al₇₉Si₁₆Ti₅ oxide", "family": "silicate glasses and oxynitrides", "design": {"base": "Al", "second": "Si", "second_percent": 16, "third": "Ti", "third_percent": 5, "fourth": null, "fourth_percent": 0, "nitrogen": 0}, "nominal_atomic_percent": {"Al": 30.33, "O": 61.61, "Si": 6.14, "Ti": 1.92}, "method": "One cell of this glass, which learned potentials quenched from the melt and DFT then relaxed. One cell's values scatter about the glass's. Springs kept the hot anions from pairing. So fast a quench leaves more disorder than a real glass has, and the composition may really crystallise or unmix. VASP then calculated the cells in r²SCAN+rVV10 at one k-point, without spin. A cell counts as relaxed if no force is over 0.15 eV/Å. A learned potential proposes how the ions follow a strain or a field, and directions in which it slides are pinned. That can leave one cell's modulus a fifth too high. The moduli are Voigt's averages, an upper bound. Neighbours are counted within 1.32 times the cation's usual distance to its three nearest anions, and their means are over the cations. The mean bond length averages each kind of bond's median. The formation energy is from the elements' crystals and molecules, whose runs had their own cutoff and k-meshes, with no correction. The electrons' responses are plain r²SCAN's. The spectrum is of independent electrons on a finer mesh, with the empty bands raised by HSE06's shift. Tauc's line is fitted where α is 30,000 to 200,000 per cm, and no gap is given where it ends well below the cells' lowest transitions. The index is at 633 nm, from ε∞ in a finite field, with that spectrum's dispersion.", "check_against_measurements": {"summary": "Against measurements on dense films and bulk glasses of oxides and oxynitrides, this method's mean error, and its root-mean-square error in a change, were: density 1% low and 5% (45 cases); Young's modulus 18% low and 21% (29 cases); index 1% high and 3% (34 cases); dielectric constant κ 3% low and 37% (76 cases); Tauc gap 13% low and 23% (31 cases, and 1 with no value). Over amorphous materials of all sorts, they were 1% high and 2% for 50 bond lengths, and 1% high and 13% for 53 coordination numbers. No formation energy or thermal conductivity was compared.", "properties": {"density": {"bar": "met", "least_change_taken_as_resolved": "12%"}, "Young's modulus": {"bar": "missed, with an error in a change of 21% (23% among films), against a bar of 11% and 64% for predicting no change", "least_change_taken_as_resolved": "26%"}, "refractive index": {"bar": "missed, with an error in a change of 4.1% among films, against a bar of 3.5% and 19% for predicting no change", "least_change_taken_as_resolved": "7%"}, "dielectric constant κ": {"bar": "missed, with an error in a change of 37% (45% among films), against a bar of 15% and 90% for predicting no change", "least_change_taken_as_resolved": "45%"}, "Tauc gap": {"bar": "missed, with an error in a change of 23%, against a bar of 9% and 39% for predicting no change", "least_change_taken_as_resolved": "26%"}, "mean bond length": {"bar": "missed, with an error in a change of 2.7% among films, against a bar of 2% and 22% for predicting no change", "least_change_taken_as_resolved": "4%"}, "mean coordination number": {"bar": "missed, with an error in a change of 13% (15% among films), against a bar of 10% and 69% for predicting no change", "least_change_taken_as_resolved": "17%"}}}, "atoms_in_the_cell": {"Al": 30, "O": 61, "Si": 6, "Ti": 2}, "density_g_per_cm3": 3.114, "youngs_modulus_gpa": 141.386, "mean_coordination": 4.579, "mean_bond_length_angstrom": 1.798, "formation_energy_ev_per_atom": -3.173, "bulk_modulus_gpa": 108.462, "shear_modulus_gpa": 55.111, "failures": [], "structure_from_the_learned_potential": {"cubic_cell_side_angstrom": 10.304, "positions_angstrom": {"Al": [[6.186, 8.286, 3.385], [5.514, 6.977, 6.586], [2.682, 0.963, 7.282], [7.671, 4.534, 0.159], [6.452, 4.888, 8.138], [4.038, 1.277, 2.104], [4.464, 0.06, 4.87], [3.312, 8.676, 8.363], [5.122, 5.827, 3.565], [9.965, 2.243, 10.183], [0.359, 2.07, 7.251], [4.749, 3.047, 10.072], [5.441, 0.223, 9.897], [2.078, 3.35, 0.457], [3.05, 7.7, 5.232], [10.113, 0.494, 5.054], [0.188, 7.718, 4.62], [2.685, 4.146, 7.868], [1.958, 7.412, 0.48], [5.74, 1.706, 7.24], [2.289, 0.174, 0.243], [9.443, 6.677, 1.691], [9.936, 4.789, 8.351], [9.797, 3.566, 5.097], [8.115, 6.073, 4.718], [6.641, 3.778, 5.536], [6.12, 7.843, 9.116], [1.644, 2.382, 3.341], [8.586, 7.882, 7.21], [1.95, 9.366, 3.089]], "O": [[6.137, 1.539, 0.732], [5.147, 5.2, 1.909], [8.419, 5.407, 1.355], [6.846, 5.653, 6.211], [7.113, 9.396, 2.387], [6.956, 9.363, 10.045], [5.326, 6.271, 8.224], [7.065, 0.785, 7.971], [2.302, 0.845, 2.677], [6.567, 1.889, 5.493], [0.882, 6.328, 1.315], [8.417, 2.898, 0.516], [1.198, 0.697, 6.319], [4.251, 0.846, 6.46], [9.782, 6.754, 8.039], [3.474, 4.484, 6.379], [7.591, 1.997, 2.906], [10.04, 3.72, 6.877], [5.007, 0.98, 3.477], [3.823, 8.097, 6.83], [8.689, 0.542, 0.943], [3.703, 2.734, 1.197], [9.099, 8.208, 0.963], [6.087, 4.133, 9.812], [9.212, 9.426, 7.611], [1.348, 7.512, 6.202], [1.442, 3.731, 2.13], [3.177, 5.178, 3.73], [1.843, 7.726, 8.925], [5.931, 9.359, 4.775], [3.259, 3.988, 9.508], [0.386, 3.817, 9.72], [9.166, 1.441, 6.365], [3.543, 6.802, 0.387], [2.933, 2.683, 4.481], [2.015, 2.526, 7.737], [9.667, 1.437, 8.669], [6.883, 7.975, 7.486], [3.995, 0.157, 0.741], [4.6, 6.797, 5.027], [0.472, 9.414, 4.093], [1.43, 5.384, 7.931], [8.234, 4.245, 4.749], [1.794, 9.021, 1.231], [4.817, 7.607, 2.5], [6.826, 6.67, 3.715], [4.812, 9.018, 9.089], [6.247, 6.938, 0.288], [4.822, 1.662, 8.874], [5.265, 4.185, 4.477], [8.48, 10.217, 4.621], [0.719, 4.683, 4.516], [1.849, 7.352, 3.766], [9.683, 6.577, 3.452], [2.48, 10.215, 8.727], [3.156, 9.312, 4.437], [0.13, 2.108, 4.234], [1.283, 1.646, 0.332], [8.189, 4.862, 8.761], [6.031, 3.467, 7.203], [8.991, 7.386, 5.591]], "Si": [[7.613, 1.742, 1.347], [7.985, 9.328, 1.006], [4.941, 6.606, 1.16], [1.068, 6.938, 7.699], [8.606, 0.594, 7.666], [3.652, 4.054, 4.852]], "Ti": [[1.411, 5.48, 3.116], [7.025, 0.704, 4.125]]}}, "structure_relaxed_by_dft": {"cubic_cell_side_angstrom": 10.301, "positions_angstrom": {"Al": [[6.186, 8.29, 3.386], [5.508, 6.978, 6.582], [2.674, 0.959, 7.273], [7.666, 4.532, 0.154], [6.451, 4.896, 8.13], [4.05, 1.275, 2.091], [4.459, 0.068, 4.866], [3.312, 8.672, 8.363], [5.126, 5.83, 3.566], [9.959, 2.233, 10.194], [0.35, 2.066, 7.247], [4.741, 3.057, 10.068], [5.442, 0.23, 9.886], [2.068, 3.353, 0.454], [3.048, 7.701, 5.233], [10.107, 0.49, 5.053], [0.19, 7.712, 4.618], [2.681, 4.144, 7.862], [1.962, 7.405, 0.485], [5.73, 1.71, 7.244], [2.287, 0.173, 0.238], [9.438, 6.669, 1.692], [9.932, 4.781, 8.351], [9.799, 3.578, 5.087], [8.125, 6.08, 4.707], [6.646, 3.787, 5.542], [6.12, 7.849, 9.105], [1.644, 2.37, 3.338], [8.582, 7.877, 7.216], [1.951, 9.368, 3.085]], "O": [[6.13, 1.531, 0.743], [5.165, 5.201, 1.911], [8.407, 5.403, 1.36], [6.84, 5.649, 6.211], [7.118, 9.389, 2.385], [6.958, 9.369, 10.038], [5.323, 6.277, 8.224], [7.052, 0.785, 7.972], [2.31, 0.842, 2.673], [6.56, 1.894, 5.495], [0.883, 6.323, 1.324], [8.409, 2.9, 0.515], [1.191, 0.683, 6.318], [4.248, 0.852, 6.456], [9.776, 6.755, 8.053], [3.471, 4.482, 6.374], [7.598, 1.995, 2.915], [10.031, 3.716, 6.871], [5.01, 0.978, 3.469], [3.819, 8.097, 6.828], [8.695, 0.546, 0.95], [3.7, 2.734, 1.194], [9.105, 8.202, 0.958], [6.08, 4.14, 9.807], [9.206, 9.417, 7.632], [1.346, 7.508, 6.201], [1.438, 3.718, 2.138], [3.188, 5.171, 3.712], [1.848, 7.716, 8.929], [5.93, 9.367, 4.773], [3.249, 3.988, 9.504], [0.383, 3.814, 9.724], [9.16, 1.429, 6.366], [3.55, 6.8, 0.389], [2.931, 2.677, 4.479], [2.011, 2.524, 7.724], [9.655, 1.442, 8.673], [6.875, 7.98, 7.469], [3.994, 0.152, 0.733], [4.595, 6.793, 5.025], [0.472, 9.413, 4.089], [1.423, 5.378, 7.922], [8.234, 4.252, 4.746], [1.8, 9.016, 1.233], [4.821, 7.605, 2.5], [6.824, 6.679, 3.723], [4.815, 9.025, 9.076], [6.259, 6.948, 0.281], [4.818, 1.671, 8.874], [5.27, 4.184, 4.475], [8.475, 10.195, 4.631], [0.727, 4.7, 4.522], [1.847, 7.342, 3.769], [9.658, 6.582, 3.455], [2.478, 10.21, 8.721], [3.158, 9.309, 4.431], [0.134, 2.112, 4.238], [1.285, 1.644, 0.328], [8.186, 4.864, 8.757], [6.031, 3.468, 7.205], [9.004, 7.367, 5.606]], "Si": [[7.61, 1.745, 1.351], [7.988, 9.327, 1.002], [4.955, 6.604, 1.156], [1.064, 6.936, 7.702], [8.598, 0.59, 7.674], [3.656, 4.049, 4.845]], "Ti": [[1.429, 5.474, 3.113], [7.026, 0.709, 4.136]]}}, "run_times": ["melt and quench on the learned potential PET-MAD-S 1.6 (with VASP's single points, to correct its pressure), 6 runs (99 atoms): 2,745 to 4,813 s each on 4 vCPUs (Intel Xeon).", "r²SCAN+rVV10 relaxation in VASP, 6 runs (99 atoms): 193 to 397 s each on 16 vCPUs (AMD EPYC, Intel Xeon).", "r²SCAN response to a field in VASP, 4 runs (99 atoms): 474 to 1,323 s each on 16 vCPUs (AMD EPYC, Intel Xeon).", "r²SCAN+rVV10 force constants in VASP, 4 runs (99 atoms): 587 to 740 s each on 16 vCPUs (AMD EPYC, Intel Xeon).", "r²SCAN+rVV10 elastic constants in VASP, 6 runs (99 atoms): 577 to 1,701 s each on 16 vCPUs (AMD EPYC, Intel Xeon).", "HSE06 levels in VASP, 4 runs (99 atoms): 93 to 198 s each on 16 vCPUs (AMD EPYC, Intel Xeon).", "r²SCAN optical spectrum in VASP, 4 runs (99 atoms): 260 to 344 s each on 16 vCPUs (Intel Xeon)."]}